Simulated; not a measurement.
{"material": "Ir₂P on 4H-SiC(000-1)", "family": "contacts to silicon carbide", "design": {"semiconductor": "4H-SiC", "face": "(000-1)", "contact": "Ir2P"}, "name": "Ir₂P on 4H-SiC(000-1)", "semiconductor": "4H-SiC", "semiconductor_face": "(000-1)", "contact": "Ir2P", "contact_structure": "relaxed from COD 1539075", "contact_space_group": "Fm-3m", "spin": "none, so any magnetic order is left out", "terminating_element": null, "segregated_element": null, "method": "Periodic cells of alternating semiconductor and contact, each with two interfaces and its own orientation of the contact, which takes the strain. The learned potential PET-MAD chose each cell's endings and arrangement. Our DFT code then relaxed all but the semiconductor's middle in r²SCAN (PAW, 480 eV). A barrier joins r²SCAN's Fermi level to the bulk's HSE06 band edges through the electrostatic potential in that middle, with spin–orbit coupling in the valence edge. It is the named face's, and the interface energy is the mean of that face's and the opposite one's. The interface energy is against the bulk semiconductor and the strained contact, whose strain energy is the learned potential's, at the chemical potentials given, which are in the middle of any range that is left free, and against the pure element for any added atoms. That with no reservoir has each cell at the potentials that favour it least, of those that the two crystals allow. A relaxation has settled once its forces are under 0.12 eV/Å and the next step promises under 0.03 eV, or once they are under 0.35 eV/Å and two steps have gained under 0.03 eV.", "check_against_measurements": {"summary": "This method failed its comparison with measurements on such contacts. Against 8 published barriers of cleanly laid or reacted contacts on bare 6H-SiC, it was 0.39 eV off (root mean square), and 0.18 eV too high on average. Seven more, on oxygen-covered 3C-SiC, were 0.71 eV too low. Over all 15, the difference between two contacts was 0.51 eV off, which is worse than the 0.41 eV of predicting none, and had the right sign in only 12 of 23 pairs that differ by 0.2 eV or more. Most compounds, and interface energies, are unchecked. The calculated gaps are 0.11 to 0.14 eV under the measured ones in Hara's thesis (Kyoto University). So these values are this method's, and aren't known to be a real contact's.", "properties": {}}, "notes": ["on this polar face the barrier is rough, as the potential's slope in the semiconductor's middle is followed in a straight line to the face", "every interface is clean and at 0 K; the search lets the outer 3 to 4 Å of each crystal mix, which for a reactive metal can take up most or all of the contact, as that may be only 11 Å thick", "the search is short and can miss the lowest arrangement, and the barriers have no image lowering or band bending", "the k-mesh is shifted to leave out the zone's centre, so states at a band's very edge aren't sampled; a negative barrier means that the Fermi level lies in the band, and its size is rough", "VASP supplied the band edges' small steps from the k-mesh to the true extrema, and the spin–orbit shift", "the search could add or remove outer atoms, so the element that meets the contact needn't be the one that usually ends this face"], "electron_barrier_eV": 1.06, "hole_barrier_eV": 2.08, "hse06_band_gap_eV": 3.14, "interface_energy_J_per_m2": 1.19, "interface_energy_with_no_reservoir_J_per_m2": 1.73, "values_are": "means over the cells", "cells_without_a_result": 0, "barrier_standard_error_eV": 0.16, "barrier_standard_error_is": "from these cells' scatter", "chemical_potentials_against_the_elements_eV": {"Si": -0.36, "C": -0.36, "Ir": -0.36, "P": -0.71}, "cells": [{"contact_face": "(100)", "contact_strains_percent": [-0.2, -4.0], "area_angstrom2": 73.7, "formula": "C72Ir49P20Si83", "electron_barrier_eV": 0.77, "hole_barrier_eV": 2.36, "interface_energy_J_per_m2": 1.1, "rough_electron_barrier_at_the_opposite_face_eV": 2.21, "k_mesh": [6, 2, 1], "largest_force_eV_per_angstrom": 0.117, "relaxation_settled": true, "thickest_mixed_layer_angstrom": 0.5, "contact_atoms": 69, "contact_atoms_over_3.6_angstrom_from_the_semiconductors": 43, "structure_from_the_learned_potential": {"lattice_angstrom": [[4.614, 2.664, 0.0], [-9.227, 10.655, 0.0], [4.487, -5.239, 35.399]], "species": ["Ir", "Ir", "Ir", "Ir", "Ir", "Ir", "Ir", "Ir", "Ir", "Ir", "P", "P", "P", "P", "P", "Si", "Si", "Ir", "Ir", "Ir", "Ir", "Ir", "Ir", "Ir", "Ir", "Ir", "Si", "Si", "Si", "Si", "Si", "Si", "Si", "Si", "Si", "C", "C", "C", "C", "C", "C", "C", "C", "C", "Si", "Si", "Si", "Si", "Si", "Si", "Si", "Si", "Si", "C", "C", "C", "C", "C", "C", "C", "C", "C", "Si", "Si", "Si", "Si", "Si", "Si", "Si", "Si", "Si", "C", "C", "C", "C", "C", "C", "C", "C", "C", "Si", "Si", "Si", "Si", "Si", "Si", "Si", "Si", "Si", "C", "C", "C", "C", "C", "C", "C", "C", "C", "Si", "Si", "Si", "Si", "Si", "Si", "Si", "Si", "Si", "C", "C", "C", "C", "C", "C", "C", "C", "C", "Si", "Si", "Si", "Si", "Si", "Si", "Si", "Si", "Si", "C", "C", "C", "C", "C", "C", "C", "C", "C", "Si", "Si", "Si", "Si", "Si", "Si", "Si", "Si", "Si", "C", "C", "C", "C", "C", "C", "C", "C", "C", "Si", "Si", "Si", "Si", "Si", "Si", "Si", "Si", "Si", "C", "C", "C", "C", "C", "C", "C", "C", "C", "Si", "Si", "Si", "Si", "Si", "Si", "Si", "Si", "Si", "Ir", "Ir", "Ir", "Ir", "Ir", "Ir", "Ir", "Ir", "Ir", "Ir", "P", "P", "P", "P", "P", "Ir", "Ir", "Ir", "Ir", "Ir", "Ir", "Ir", "Ir", "Ir", "Ir", "P", "P", "P", "P", "P", "Ir", "Ir", "Ir", "Ir", "Ir", "Ir", "Ir", "Ir", "Ir", "Ir", "P", "P", "P", "P", "P"], "cartesian_positions_angstrom": [[-4.283, 7.592, -15.738], [-0.193, 0.511, -15.728], [-1.557, 2.863, -15.696], [-2.924, 5.243, -15.712], [-2.027, 8.948, -15.678], [2.107, 1.787, -15.67], [-0.622, 6.582, -15.598], [0.754, 4.186, -15.575], [-5.613, 10.03, -15.566], [-3.36, 11.457, -15.567], [-6.056, 8.048, -14.409], [-5.296, 12.06, -14.405], [1.318, 6.12, -14.261], [0.202, 2.282, -14.248], [-2.544, 7.063, -14.261], [-7.783, 9.41, -13.049], [-4.967, 9.871, -13.047], [-1.524, 2.845, -12.807], [-2.899, 5.286, -12.813], [-4.478, 7.582, -12.806], [-0.291, 0.335, -12.8], [-0.177, 5.22, -12.8], [1.596, 3.221, -12.716], [-1.016, 7.758, -12.721], [-2.69, 9.842, -12.626], [-6.665, 11.394, -12.627], [-0.021, 5.317, -10.436], [-4.595, 7.94, -10.435], [4.577, 2.71, -10.432], [-1.542, 2.679, -10.42], [-3.065, 5.321, -10.423], [-1.499, 7.96, -10.415], [1.527, 2.714, -10.41], [-3.031, 10.614, -10.398], [-6.167, 10.717, -10.399], [-4.584, 11.554, -9.814], [-6.129, 8.903, -9.814], [1.518, 6.207, -9.769], [-3.061, 8.843, -9.759], [1.512, 0.922, -9.756], [-0.015, 3.556, -9.735], [-1.543, 6.204, -9.735], [-4.603, 6.199, -9.73], [3.064, 3.572, -9.728], [-4.604, 11.552, -7.902], [-6.142, 8.888, -7.903], [1.528, 6.214, -7.882], [-3.067, 8.867, -7.875], [1.53, 0.905, -7.873], [-0.009, 3.557, -7.866], [-1.54, 6.21, -7.867], [-4.609, 6.209, -7.865], [3.07, 3.565, -7.863], [-4.607, 9.773, -7.268], [-7.684, 9.774, -7.268], [-6.145, 12.433, -7.257], [-6.15, 7.113, -7.259], [-1.55, 4.437, -7.238], [1.529, 4.443, -7.236], [-0.004, 7.1, -7.235], [-0.004, 1.782, -7.234], [-3.076, 7.101, -7.234], [-0.001, 1.778, -5.352], [-7.686, 9.77, -5.366], [-6.148, 12.431, -5.361], [-6.15, 7.108, -5.363], [-4.612, 9.771, -5.366], [-0.002, 7.103, -5.352], [-3.075, 7.105, -5.352], [1.535, 4.442, -5.352], [-1.542, 4.439, -5.352], [1.54, 0.889, -4.721], [-6.149, 8.883, -4.724], [-4.609, 11.545, -4.724], [-4.616, 6.219, -4.717], [-3.076, 8.884, -4.721], [-3.079, 3.552, -4.712], [-1.54, 6.216, -4.713], [3.075, 3.55, -4.717], [-0.002, 3.552, -4.713], [1.538, 0.888, -2.832], [-6.152, 8.879, -2.832], [-4.614, 11.543, -2.832], [-4.614, 6.215, -2.832], [-3.076, 8.879, -2.832], [-3.076, 3.552, -2.832], [-1.538, 6.215, -2.832], [3.076, 3.552, -2.832], [0.0, 3.552, -2.832], [-6.152, 10.655, -2.209], [-4.614, 7.991, -2.209], [-3.076, 10.655, -2.209], [-3.076, 5.327, -2.209], [-1.538, 7.991, -2.209], [-1.538, 2.664, -2.209], [0.0, 5.327, -2.209], [0.0, 0.0, -2.209], [1.538, 2.664, -2.209], [-6.152, 10.655, -0.315], [-4.614, 7.991, -0.315], [-3.076, 10.655, -0.315], [-3.076, 5.327, -0.315], [-1.538, 7.991, -0.315], [-1.538, 2.664, -0.315], [0.0, 5.327, -0.315], [0.0, 0.0, -0.315], [1.538, 2.664, -0.315], [1.538, 0.888, 0.315], [-6.152, 8.879, 0.315], [-4.614, 11.543, 0.315], [-4.614, 6.215, 0.315], [-3.076, 8.879, 0.315], [-3.076, 3.552, 0.315], [-1.538, 6.215, 0.315], [3.076, 3.552, 0.315], [0.0, 3.552, 0.315], [1.538, 0.888, 2.203], [-6.152, 8.879, 2.203], [-4.614, 11.543, 2.203], [-4.614, 6.215, 2.203], [-3.076, 8.879, 2.203], [-3.076, 3.552, 2.203], [-1.538, 6.215, 2.203], [3.076, 3.552, 2.203], [0.0, 3.552, 2.203], [0.0, 1.776, 2.826], [-7.69, 9.767, 2.826], [-6.152, 12.431, 2.826], [-6.152, 7.103, 2.826], [-4.614, 9.767, 2.826], [0.0, 7.103, 2.826], [-3.076, 7.103, 2.826], [1.538, 4.44, 2.826], [-1.538, 4.44, 2.826], [0.003, 1.764, 4.72], [-7.685, 9.758, 4.716], [-6.157, 12.438, 4.716], [-6.155, 7.099, 4.718], [-4.622, 9.775, 4.719], [0.007, 7.107, 4.704], [-3.079, 7.122, 4.705], [1.533, 4.438, 4.718], [-1.523, 4.426, 4.706], [1.549, 0.87, 5.36], [-6.147, 8.862, 5.367], [-4.622, 11.56, 5.359], [-4.6, 6.222, 5.344], [-3.096, 8.903, 5.38], [-3.064, 3.559, 5.344], [-1.546, 6.21, 5.304], [3.064, 3.562, 5.365], [0.011, 3.522, 5.381], [-1.543, 6.211, 7.155], [-4.594, 6.222, 7.216], [-3.058, 3.562, 7.215], [-4.634, 11.583, 7.235], [-7.662, 11.501, 7.237], [3.047, 3.581, 7.246], [-6.136, 8.837, 7.248], [-3.105, 8.924, 7.283], [0.026, 3.499, 7.285], [-1.552, 8.021, 7.728], [0.02, 5.295, 7.73], [-6.099, 10.586, 7.869], [-0.033, 0.075, 7.868], [-3.114, 10.744, 7.926], [1.597, 2.581, 7.926], [-3.067, 5.33, 7.91], [-4.592, 7.956, 7.949], [-1.557, 2.695, 7.948], [-1.311, 7.653, 9.49], [-0.18, 5.693, 9.492], [-5.874, 10.239, 9.705], [-0.223, 0.44, 9.704], [-3.339, 11.175, 9.784], [1.856, 2.166, 9.784], [-3.061, 5.333, 9.824], [-1.648, 2.858, 9.868], [-4.495, 7.797, 9.87], [-7.67, 10.657, 11.115], [-5.37, 12.001, 11.13], [-2.636, 7.233, 11.296], [-1.206, 4.754, 11.295], [-4.002, 9.609, 11.309], [0.162, 2.378, 11.298], [2.486, 3.728, 11.322], [1.126, 6.102, 11.317], [-4.915, 5.914, 11.313], [-6.287, 8.283, 11.323], [0.639, 4.247, 12.78], [-2.155, 9.084, 12.782], [-0.308, 0.556, 12.808], [-5.812, 10.113, 12.814], [-3.061, 5.336, 12.822], [-7.676, 10.662, 14.09], [-5.368, 11.994, 14.113], [-2.601, 7.204, 14.144], [-1.212, 4.799, 14.144], [1.089, 6.127, 14.148], [-4.914, 5.869, 14.14], [-3.982, 9.594, 14.173], [0.166, 2.407, 14.147], [2.47, 3.737, 14.163], [-6.292, 8.261, 14.157], [-0.754, 6.671, 15.544], [-1.68, 2.946, 15.557], [-3.521, 11.471, 15.539], [-4.45, 7.72, 15.556], [2.008, 1.864, 15.53], [1.094, 6.127, 16.951], [0.164, 2.409, 16.919], [-6.294, 8.269, 16.929], [-2.603, 7.206, 16.93], [-5.37, 11.984, 16.925], [2.478, 3.728, 16.93], [-7.673, 10.661, 16.9], [-4.906, 5.86, 16.925], [-1.222, 4.814, 16.948], [-3.992, 9.601, 16.954], [-3.048, 5.329, 18.321], [0.627, 4.288, 18.319], [-5.809, 10.141, 18.353], [-2.178, 9.083, 18.322], [-0.298, 0.501, 18.303]]}, "structure_relaxed_in_r2scan": {"lattice_angstrom": [[4.614, 2.664, 0.0], [-9.227, 10.655, 0.0], [4.493, -5.238, 35.5]], "species": ["Ir", "Ir", "Ir", "Ir", "Ir", "Ir", "Ir", "Ir", "Ir", "Ir", "P", "P", "P", "P", "P", "Si", "Si", "Ir", "Ir", "Ir", "Ir", "Ir", "Ir", "Ir", "Ir", "Ir", "Si", "Si", "Si", "Si", "Si", "Si", "Si", "Si", "Si", "C", "C", "C", "C", "C", "C", "C", "C", "C", "Si", "Si", "Si", "Si", "Si", "Si", "Si", "Si", "Si", "C", "C", "C", "C", "C", "C", "C", "C", "C", "Si", "Si", "Si", "Si", "Si", "Si", "Si", "Si", "Si", "C", "C", "C", "C", "C", "C", "C", "C", "C", "Si", "Si", "Si", "Si", "Si", "Si", "Si", "Si", "Si", "C", "C", "C", "C", "C", "C", "C", "C", "C", "Si", "Si", "Si", "Si", "Si", "Si", "Si", "Si", "Si", "C", "C", "C", "C", "C", "C", "C", "C", "C", "Si", "Si", "Si", "Si", "Si", "Si", "Si", "Si", "Si", "C", "C", "C", "C", "C", "C", "C", "C", "C", "Si", "Si", "Si", "Si", "Si", "Si", "Si", "Si", "Si", "C", "C", "C", "C", "C", "C", "C", "C", "C", "Si", "Si", "Si", "Si", "Si", "Si", "Si", "Si", "Si", "C", "C", "C", "C", "C", "C", "C", "C", "C", "Si", "Si", "Si", "Si", "Si", "Si", "Si", "Si", "Si", "Ir", "Ir", "Ir", "Ir", "Ir", "Ir", "Ir", "Ir", "Ir", "Ir", "P", "P", "P", "P", "P", "Ir", "Ir", "Ir", "Ir", "Ir", "Ir", "Ir", "Ir", "Ir", "Ir", "P", "P", "P", "P", "P", "Ir", "Ir", "Ir", "Ir", "Ir", "Ir", "Ir", "Ir", "Ir", "Ir", "P", "P", "P", "P", "P"], "cartesian_positions_angstrom": [[-4.28, 7.584, -15.773], [-0.198, 0.513, -15.77], [-1.557, 2.87, -15.745], [-2.92, 5.237, -15.758], [-2.026, 8.943, -15.744], [2.107, 1.786, -15.745], [-0.615, 6.575, -15.633], [0.755, 4.194, -15.613], [-5.579, 10.024, -15.562], [-3.347, 11.488, -15.565], [-6.054, 8.018, -14.446], [-5.322, 12.074, -14.447], [1.336, 6.124, -14.313], [0.208, 2.289, -14.343], [-2.534, 7.056, -14.346], [-7.76, 9.445, -13.051], [-4.931, 9.875, -13.055], [-1.498, 2.832, -12.805], [-2.893, 5.306, -12.806], [-4.474, 7.6, -12.779], [-0.276, 0.325, -12.779], [-0.126, 5.25, -12.791], [1.537, 3.198, -12.724], [-1.073, 7.723, -12.724], [-2.652, 9.878, -12.588], [-6.619, 11.414, -12.586], [-0.015, 5.322, -10.404], [-4.605, 7.927, -10.421], [4.56, 2.706, -10.42], [-1.54, 2.679, -10.419], [-3.066, 5.323, -10.419], [-1.502, 7.957, -10.392], [1.525, 2.712, -10.39], [-3.045, 10.624, -10.37], [-6.162, 10.698, -10.37], [-4.591, 11.553, -9.799], [-6.134, 8.896, -9.798], [1.527, 6.211, -9.765], [-3.068, 8.842, -9.759], [1.508, 0.913, -9.759], [-0.015, 3.556, -9.728], [-1.544, 6.202, -9.727], [-4.605, 6.193, -9.719], [3.058, 3.574, -9.718], [-4.607, 11.55, -7.89], [-6.142, 8.884, -7.889], [1.529, 6.212, -7.878], [-3.071, 8.865, -7.868], [1.529, 0.9, -7.868], [-0.01, 3.554, -7.859], [-1.541, 6.209, -7.859], [-4.609, 6.205, -7.857], [3.069, 3.563, -7.856], [-4.609, 9.772, -7.259], [-7.685, 9.77, -7.258], [-6.149, 12.43, -7.248], [-6.152, 7.108, -7.25], [-1.549, 4.435, -7.229], [1.53, 4.44, -7.228], [-0.004, 7.098, -7.225], [-0.002, 1.778, -7.224], [-3.076, 7.1, -7.224], [-0.0, 1.777, -5.344], [-7.687, 9.767, -5.361], [-6.15, 12.43, -5.356], [-6.153, 7.106, -5.358], [-4.612, 9.769, -5.361], [-0.002, 7.099, -5.347], [-3.077, 7.103, -5.344], [1.533, 4.44, -5.349], [-1.543, 4.437, -5.347], [1.54, 0.885, -4.715], [-6.15, 8.881, -4.719], [-4.611, 11.543, -4.719], [-4.618, 6.216, -4.712], [-3.077, 8.882, -4.715], [-3.078, 3.549, -4.708], [-1.541, 6.214, -4.708], [3.074, 3.549, -4.712], [-0.003, 3.551, -4.708], [1.538, 0.888, -2.832], [-6.152, 8.879, -2.832], [-4.614, 11.543, -2.832], [-4.614, 6.215, -2.832], [-3.076, 8.879, -2.832], [-3.076, 3.552, -2.832], [-1.538, 6.215, -2.832], [3.076, 3.552, -2.832], [0.0, 3.552, -2.832], [-6.152, 10.655, -2.209], [-4.614, 7.991, -2.209], [-3.076, 10.655, -2.209], [-3.076, 5.327, -2.209], [-1.538, 7.991, -2.209], [-1.538, 2.664, -2.209], [0.0, 5.327, -2.209], [0.0, 0.0, -2.209], [1.538, 2.664, -2.209], [-6.152, 10.655, -0.315], [-4.614, 7.991, -0.315], [-3.076, 10.655, -0.315], [-3.076, 5.327, -0.315], [-1.538, 7.991, -0.315], [-1.538, 2.664, -0.315], [0.0, 5.327, -0.315], [0.0, 0.0, -0.315], [1.538, 2.664, -0.315], [1.538, 0.888, 0.315], [-6.152, 8.879, 0.315], [-4.614, 11.543, 0.315], [-4.614, 6.215, 0.315], [-3.076, 8.879, 0.315], [-3.076, 3.552, 0.315], [-1.538, 6.215, 0.315], [3.076, 3.552, 0.315], [0.0, 3.552, 0.315], [1.538, 0.888, 2.203], [-6.152, 8.879, 2.203], [-4.614, 11.543, 2.203], [-4.614, 6.215, 2.203], [-3.076, 8.879, 2.203], [-3.076, 3.552, 2.203], [-1.538, 6.215, 2.203], [3.076, 3.552, 2.203], [0.0, 3.552, 2.203], [0.0, 1.776, 2.826], [-7.69, 9.767, 2.826], [-6.152, 12.431, 2.826], [-6.152, 7.103, 2.826], [-4.614, 9.767, 2.826], [0.0, 7.103, 2.826], [-3.076, 7.103, 2.826], [1.538, 4.44, 2.826], [-1.538, 4.44, 2.826], [0.002, 1.767, 4.718], [-7.682, 9.756, 4.715], [-6.158, 12.44, 4.716], [-6.156, 7.098, 4.718], [-4.618, 9.774, 4.718], [0.009, 7.108, 4.71], [-3.078, 7.117, 4.709], [1.53, 4.438, 4.718], [-1.527, 4.43, 4.709], [1.549, 0.869, 5.352], [-6.142, 8.859, 5.356], [-4.622, 11.562, 5.351], [-4.601, 6.223, 5.34], [-3.096, 8.9, 5.376], [-3.063, 3.558, 5.34], [-1.542, 6.212, 5.307], [3.062, 3.567, 5.355], [0.007, 3.522, 5.377], [-1.534, 6.218, 7.166], [-4.593, 6.229, 7.219], [-3.056, 3.561, 7.218], [-4.628, 11.587, 7.23], [-7.661, 11.501, 7.232], [3.046, 3.585, 7.239], [-6.134, 8.841, 7.241], [-3.108, 8.93, 7.286], [0.028, 3.497, 7.287], [-1.553, 8.036, 7.722], [0.029, 5.29, 7.726], [-6.092, 10.59, 7.844], [-0.036, 0.08, 7.844], [-3.111, 10.751, 7.918], [1.602, 2.578, 7.916], [-3.065, 5.332, 7.892], [-4.594, 7.961, 7.946], [-1.556, 2.696, 7.945], [-1.332, 7.636, 9.482], [-0.206, 5.687, 9.485], [-5.869, 10.252, 9.684], [-0.229, 0.432, 9.684], [-3.329, 11.162, 9.784], [1.844, 2.185, 9.782], [-3.06, 5.34, 9.809], [-1.641, 2.836, 9.877], [-4.505, 7.818, 9.879], [-7.664, 10.662, 11.057], [-5.362, 12.003, 11.101], [-2.642, 7.224, 11.295], [-1.218, 4.746, 11.29], [-4.014, 9.622, 11.323], [0.166, 2.361, 11.315], [2.494, 3.715, 11.337], [1.118, 6.106, 11.288], [-4.914, 5.906, 11.282], [-6.291, 8.297, 11.336], [0.638, 4.25, 12.791], [-2.154, 9.081, 12.79], [-0.317, 0.556, 12.824], [-5.812, 10.106, 12.827], [-3.066, 5.334, 12.81], [-7.678, 10.662, 14.088], [-5.369, 11.99, 14.127], [-2.599, 7.202, 14.147], [-1.219, 4.799, 14.154], [1.087, 6.128, 14.155], [-4.91, 5.868, 14.137], [-3.984, 9.595, 14.191], [0.17, 2.406, 14.165], [2.473, 3.739, 14.18], [-6.294, 8.26, 14.175], [-0.752, 6.663, 15.575], [-1.681, 2.949, 15.584], [-3.519, 11.467, 15.572], [-4.443, 7.724, 15.58], [2.012, 1.868, 15.565], [1.098, 6.121, 16.996], [0.16, 2.416, 16.958], [-6.285, 8.268, 16.962], [-2.603, 7.203, 16.948], [-5.366, 11.987, 16.958], [2.477, 3.73, 16.965], [-7.674, 10.666, 16.93], [-4.903, 5.856, 16.954], [-1.226, 4.82, 17.003], [-3.986, 9.602, 16.999], [-3.057, 5.326, 18.369], [0.625, 4.282, 18.373], [-5.811, 10.142, 18.378], [-2.165, 9.083, 18.358], [-0.289, 0.504, 18.343]]}}, {"contact_face": "(111)", "contact_strains_percent": [3.7, 3.7], "area_angstrom2": 57.4, "formula": "C56Ir33P16Si63", "electron_barrier_eV": 1.09, "hole_barrier_eV": 2.04, "interface_energy_J_per_m2": 1.19, "rough_electron_barrier_at_the_opposite_face_eV": 1.17, "k_mesh": [4, 4, 1], "largest_force_eV_per_angstrom": 0.055, "relaxation_settled": true, "thickest_mixed_layer_angstrom": 0.0, "contact_atoms": 49, "contact_atoms_over_3.6_angstrom_from_the_semiconductors": 32, "structure_from_the_learned_potential": {"lattice_angstrom": [[6.152, 5.327, 0.0], [-7.689, 2.664, 0.0], [-0.049, 1.437, 35.158]], "species": ["P", "P", "P", "P", "Ir", "Ir", "Ir", "Ir", "Ir", "Ir", "Ir", "P", "P", "P", "P", "Si", "Si", "Si", "Si", "Si", "Si", "Si", "C", "C", "C", "C", "C", "C", "C", "Si", "Si", "Si", "Si", "Si", "Si", "Si", "C", "C", "C", "C", "C", "C", "C", "Si", "Si", "Si", "Si", "Si", "Si", "Si", "C", "C", "C", "C", "C", "C", "C", "Si", "Si", "Si", "Si", "Si", "Si", "Si", "C", "C", "C", "C", "C", "C", "C", "Si", "Si", "Si", "Si", "Si", "Si", "Si", "C", "C", "C", "C", "C", "C", "C", "Si", "Si", "Si", "Si", "Si", "Si", "Si", "C", "C", "C", "C", "C", "C", "C", "Si", "Si", "Si", "Si", "Si", "Si", "Si", "C", "C", "C", "C", "C", "C", "C", "Si", "Si", "Si", "Si", "Si", "Si", "Si", "C", "C", "C", "C", "C", "C", "C", "Si", "Si", "Si", "Si", "Si", "Si", "Si", "Ir", "Ir", "Ir", "Ir", "Ir", "Ir", "Ir", "Ir", "Ir", "Ir", "P", "P", "P", "P", "Ir", "Ir", "Ir", "Ir", "Ir", "Ir", "Ir", "Ir", "P", "P", "P", "P", "Ir", "Ir", "Ir", "Ir", "Ir", "Ir", "Ir", "Ir"], "cartesian_positions_angstrom": [[1.554, 2.969, -15.454], [-2.272, 4.326, -15.468], [0.812, 7.025, -15.415], [4.656, 5.707, -15.358], [-1.493, 6.611, -14.752], [-4.56, 3.842, -14.714], [2.33, 5.226, -14.725], [-0.688, 2.519, -14.598], [1.817, 2.921, -12.943], [-2.904, 5.1, -12.784], [-0.019, 5.224, -12.68], [-1.384, 3.358, -12.62], [-1.508, 6.982, -12.529], [2.273, 5.095, -12.501], [-4.686, 3.666, -12.483], [1.539, 2.695, -10.52], [-3.055, 5.312, -10.435], [-0.001, 5.322, -10.394], [-1.507, 2.702, -10.389], [-1.532, 7.929, -10.368], [3.039, 5.324, -10.355], [-4.622, 2.709, -10.344], [-1.537, 0.887, -9.877], [-6.185, 3.567, -9.802], [3.085, 3.546, -9.779], [1.528, 6.254, -9.758], [0.022, 3.547, -9.744], [-3.061, 3.541, -9.744], [-1.538, 6.191, -9.708], [3.076, 3.551, -7.883], [-1.539, 0.888, -7.891], [-6.161, 3.56, -7.88], [0.008, 3.551, -7.866], [-3.067, 3.552, -7.854], [1.535, 6.228, -7.855], [-1.538, 6.212, -7.842], [-0.007, 1.774, -7.263], [-4.617, 4.439, -7.262], [4.61, 4.446, -7.261], [-3.069, 1.774, -7.257], [1.542, 4.445, -7.257], [-0.001, 7.115, -7.248], [-1.532, 4.436, -7.239], [-0.003, 1.775, -5.353], [1.54, 4.441, -5.353], [-4.616, 4.442, -5.354], [4.611, 4.444, -5.354], [-3.072, 1.775, -5.35], [-1.536, 4.439, -5.345], [0.001, 7.11, -5.347], [-6.153, 3.556, -4.724], [3.076, 3.553, -4.726], [-3.078, 3.552, -4.725], [-1.538, 6.219, -4.725], [-1.538, 0.889, -4.722], [0.002, 3.551, -4.724], [1.538, 6.217, -4.725], [-6.152, 3.552, -2.832], [3.076, 3.552, -2.832], [-3.076, 3.552, -2.832], [-1.538, 6.215, -2.832], [-1.538, 0.888, -2.832], [0.0, 3.552, -2.832], [1.538, 6.215, -2.832], [-4.614, 2.664, -2.209], [-3.076, 5.327, -2.209], [-1.538, 2.664, -2.209], [0.0, 5.327, -2.209], [0.0, 0.0, -2.209], [1.538, 2.664, -2.209], [3.076, 5.327, -2.209], [-4.614, 2.664, -0.315], [-3.076, 5.327, -0.315], [-1.538, 2.664, -0.315], [0.0, 5.327, -0.315], [0.0, 0.0, -0.315], [1.538, 2.664, -0.315], [3.076, 5.327, -0.315], [-6.152, 3.552, 0.315], [3.076, 3.552, 0.315], [-3.076, 3.552, 0.315], [-1.538, 6.215, 0.315], [-1.538, 0.888, 0.315], [0.0, 3.552, 0.315], [1.538, 6.215, 0.315], [-6.152, 3.552, 2.203], [3.076, 3.552, 2.203], [-3.076, 3.552, 2.203], [-1.538, 6.215, 2.203], [-1.538, 0.888, 2.203], [0.0, 3.552, 2.203], [1.538, 6.215, 2.203], [0.0, 1.776, 2.826], [1.538, 4.44, 2.826], [-4.614, 4.44, 2.826], [4.614, 4.44, 2.826], [-3.076, 1.776, 2.826], [-1.538, 4.44, 2.826], [0.0, 7.103, 2.826], [-0.001, 1.775, 4.709], [1.538, 4.439, 4.737], [-4.602, 4.432, 4.72], [4.613, 4.438, 4.71], [-3.076, 1.789, 4.719], [-1.55, 4.432, 4.72], [0.0, 7.103, 4.71], [-6.145, 3.553, 5.336], [3.093, 3.536, 5.357], [-3.076, 3.55, 5.41], [-1.54, 6.207, 5.335], [-1.544, 0.892, 5.334], [-0.022, 3.542, 5.356], [1.541, 6.237, 5.355], [-1.566, 0.887, 7.206], [-1.526, 6.188, 7.207], [-6.138, 3.573, 7.208], [-0.048, 3.535, 7.243], [1.548, 6.261, 7.242], [3.111, 3.515, 7.244], [-3.076, 3.55, 7.347], [-7.691, 2.66, 7.729], [3.074, 5.298, 7.801], [0.025, 5.336, 7.802], [1.514, 2.678, 7.806], [-1.575, 2.593, 7.982], [-3.0, 5.326, 7.984], [-4.654, 2.727, 7.983], [-0.003, -0.001, 9.513], [0.396, 5.271, 9.616], [2.826, 5.014, 9.615], [1.391, 3.039, 9.62], [-4.8, 3.018, 9.974], [-1.751, 2.317, 9.976], [-2.672, 5.31, 9.977], [-0.364, 6.842, 11.058], [0.41, 1.588, 11.061], [4.567, 4.882, 11.06], [-0.869, 4.106, 11.165], [-3.698, 1.362, 11.167], [-4.66, 5.178, 11.171], [1.543, 4.434, 12.842], [-2.302, 5.738, 12.877], [-5.355, 3.121, 12.877], [-1.565, 1.786, 12.877], [-0.742, 3.972, 13.598], [3.08, 2.694, 13.606], [2.278, 6.646, 13.599], [-7.685, 2.657, 13.657], [3.857, 4.888, 14.345], [-0.006, 6.214, 14.343], [0.77, 2.205, 14.338], [-3.074, 3.551, 14.386], [-7.679, 2.663, 15.95], [-3.848, 1.321, 15.914], [-4.626, 5.333, 15.921], [-0.754, 3.986, 15.915], [3.834, 4.894, 16.655], [0.006, 6.199, 16.655], [0.768, 2.228, 16.649], [-3.064, 3.534, 16.674], [-5.359, 3.098, 17.425], [-1.54, 1.777, 17.44], [-2.315, 5.759, 17.391], [1.536, 4.451, 17.402], [3.832, 4.873, 18.958], [-0.028, 6.2, 18.966], [0.778, 2.244, 18.951], [-3.043, 3.554, 19.001]]}, "structure_relaxed_in_r2scan": {"lattice_angstrom": [[6.152, 5.327, 0.0], [-7.689, 2.664, 0.0], [0.033, 1.434, 35.184]], "species": ["P", "P", "P", "P", "Ir", "Ir", "Ir", "Ir", "Ir", "Ir", "Ir", "P", "P", "P", "P", "Si", "Si", "Si", "Si", "Si", "Si", "Si", "C", "C", "C", "C", "C", "C", "C", "Si", "Si", "Si", "Si", "Si", "Si", "Si", "C", "C", "C", "C", "C", "C", "C", "Si", "Si", "Si", "Si", "Si", "Si", "Si", "C", "C", "C", "C", "C", "C", "C", "Si", "Si", "Si", "Si", "Si", "Si", "Si", "C", "C", "C", "C", "C", "C", "C", "Si", "Si", "Si", "Si", "Si", "Si", "Si", "C", "C", "C", "C", "C", "C", "C", "Si", "Si", "Si", "Si", "Si", "Si", "Si", "C", "C", "C", "C", "C", "C", "C", "Si", "Si", "Si", "Si", "Si", "Si", "Si", "C", "C", "C", "C", "C", "C", "C", "Si", "Si", "Si", "Si", "Si", "Si", "Si", "C", "C", "C", "C", "C", "C", "C", "Si", "Si", "Si", "Si", "Si", "Si", "Si", "Ir", "Ir", "Ir", "Ir", "Ir", "Ir", "Ir", "Ir", "Ir", "Ir", "P", "P", "P", "P", "Ir", "Ir", "Ir", "Ir", "Ir", "Ir", "Ir", "Ir", "P", "P", "P", "P", "Ir", "Ir", "Ir", "Ir", "Ir", "Ir", "Ir", "Ir"], "cartesian_positions_angstrom": [[1.504, 2.979, -15.472], [-2.33, 4.321, -15.475], [0.773, 7.03, -15.441], [4.588, 5.688, -15.377], [-1.52, 6.601, -14.768], [-4.624, 3.841, -14.726], [2.231, 5.226, -14.742], [-0.766, 2.509, -14.636], [1.74, 2.889, -12.923], [-2.869, 5.068, -12.79], [0.003, 5.25, -12.683], [-1.297, 3.351, -12.621], [-1.509, 7.001, -12.562], [2.296, 5.06, -12.532], [-4.681, 3.672, -12.509], [1.539, 2.685, -10.508], [-3.048, 5.314, -10.43], [0.006, 5.329, -10.378], [-1.5, 2.706, -10.38], [-1.525, 7.929, -10.385], [3.042, 5.318, -10.358], [-4.611, 2.71, -10.342], [-1.53, 0.887, -9.873], [-6.174, 3.563, -9.792], [3.089, 3.542, -9.776], [1.539, 6.251, -9.751], [0.029, 3.554, -9.734], [-3.054, 3.548, -9.736], [-1.531, 6.194, -9.704], [3.082, 3.549, -7.888], [-1.533, 0.886, -7.896], [-6.159, 3.555, -7.882], [0.013, 3.551, -7.865], [-3.062, 3.551, -7.857], [1.54, 6.23, -7.857], [-1.533, 6.21, -7.846], [-0.002, 1.772, -7.253], [-4.613, 4.437, -7.257], [4.615, 4.445, -7.253], [-3.062, 1.773, -7.248], [1.548, 4.445, -7.25], [0.002, 7.112, -7.238], [-1.528, 4.436, -7.231], [-0.001, 1.774, -5.353], [1.543, 4.442, -5.354], [-4.614, 4.44, -5.356], [4.613, 4.444, -5.354], [-3.068, 1.774, -5.35], [-1.534, 4.439, -5.345], [0.003, 7.108, -5.348], [-6.151, 3.555, -4.72], [3.078, 3.551, -4.723], [-3.076, 3.551, -4.722], [-1.537, 6.218, -4.721], [-1.536, 0.887, -4.718], [0.005, 3.551, -4.722], [1.541, 6.217, -4.721], [-6.152, 3.552, -2.832], [3.076, 3.552, -2.832], [-3.076, 3.552, -2.832], [-1.538, 6.215, -2.832], [-1.538, 0.888, -2.832], [0.0, 3.552, -2.832], [1.538, 6.215, -2.832], [-4.614, 2.664, -2.209], [-3.076, 5.327, -2.209], [-1.538, 2.664, -2.209], [0.0, 5.327, -2.209], [0.0, 0.0, -2.209], [1.538, 2.664, -2.209], [3.076, 5.327, -2.209], [-4.614, 2.664, -0.315], [-3.076, 5.327, -0.315], [-1.538, 2.664, -0.315], [0.0, 5.327, -0.315], [0.0, 0.0, -0.315], [1.538, 2.664, -0.315], [3.076, 5.327, -0.315], [-6.152, 3.552, 0.315], [3.076, 3.552, 0.315], [-3.076, 3.552, 0.315], [-1.538, 6.215, 0.315], [-1.538, 0.888, 0.315], [0.0, 3.552, 0.315], [1.538, 6.215, 0.315], [-6.152, 3.552, 2.203], [3.076, 3.552, 2.203], [-3.076, 3.552, 2.203], [-1.538, 6.215, 2.203], [-1.538, 0.888, 2.203], [0.0, 3.552, 2.203], [1.538, 6.215, 2.203], [0.0, 1.776, 2.826], [1.538, 4.44, 2.826], [-4.614, 4.44, 2.826], [4.614, 4.44, 2.826], [-3.076, 1.776, 2.826], [-1.538, 4.44, 2.826], [0.0, 7.103, 2.826], [-0.003, 1.774, 4.712], [1.538, 4.439, 4.741], [-4.602, 4.433, 4.722], [4.617, 4.438, 4.713], [-3.076, 1.789, 4.722], [-1.55, 4.433, 4.723], [-0.0, 7.106, 4.712], [-6.146, 3.557, 5.334], [3.095, 3.538, 5.352], [-3.076, 3.552, 5.409], [-1.536, 6.208, 5.336], [-1.545, 0.891, 5.334], [-0.022, 3.541, 5.353], [1.54, 6.238, 5.352], [-1.569, 0.885, 7.211], [-1.518, 6.191, 7.215], [-6.14, 3.579, 7.21], [-0.04, 3.526, 7.242], [1.537, 6.261, 7.24], [3.117, 3.528, 7.24], [-3.077, 3.552, 7.357], [-7.69, 2.665, 7.724], [3.06, 5.306, 7.8], [0.028, 5.321, 7.804], [1.529, 2.686, 7.801], [-1.574, 2.586, 7.98], [-2.992, 5.338, 7.98], [-4.666, 2.729, 7.978], [-0.003, 0.014, 9.511], [0.36, 5.205, 9.63], [2.796, 5.077, 9.623], [1.47, 3.022, 9.627], [-4.841, 3.01, 9.978], [-1.748, 2.3, 9.986], [-2.656, 5.348, 9.982], [-0.399, 6.804, 11.028], [0.429, 1.607, 11.041], [4.546, 4.923, 11.036], [-0.918, 4.092, 11.189], [-3.708, 1.405, 11.193], [-4.617, 5.144, 11.186], [1.541, 4.431, 12.836], [-2.317, 5.765, 12.867], [-5.373, 3.103, 12.855], [-1.574, 1.777, 12.867], [-0.759, 3.978, 13.614], [3.062, 2.687, 13.61], [2.272, 6.632, 13.611], [-7.702, 2.655, 13.663], [3.842, 4.88, 14.358], [-0.007, 6.208, 14.338], [0.761, 2.209, 14.319], [-3.082, 3.551, 14.372], [-7.672, 2.673, 15.953], [-3.836, 1.33, 15.914], [-4.636, 5.313, 15.909], [-0.754, 3.995, 15.921], [3.838, 4.901, 16.674], [0.014, 6.198, 16.659], [0.772, 2.225, 16.659], [-3.063, 3.536, 16.678], [-5.344, 3.099, 17.443], [-1.531, 1.782, 17.461], [-2.336, 5.765, 17.398], [1.555, 4.444, 17.403], [3.837, 4.875, 18.978], [-0.034, 6.18, 18.959], [0.793, 2.245, 18.958], [-3.032, 3.559, 19.003]]}}, {"contact_face": "(110)", "contact_strains_percent": [4.5, -4.0], "area_angstrom2": 65.5, "formula": "C72Ir43P21Si81", "electron_barrier_eV": 1.31, "hole_barrier_eV": 1.83, "interface_energy_J_per_m2": 1.29, "rough_electron_barrier_at_the_opposite_face_eV": 1.8, "k_mesh": [6, 2, 1], "largest_force_eV_per_angstrom": 0.085, "relaxation_settled": true, "thickest_mixed_layer_angstrom": 0.5, "contact_atoms": 64, "contact_atoms_over_3.6_angstrom_from_the_semiconductors": 42, "structure_from_the_learned_potential": {"lattice_angstrom": [[4.614, 2.664, 0.0], [-6.152, 10.655, 0.0], [-0.964, -1.522, 39.13]], "species": ["Ir", "Ir", "Ir", "Ir", "Ir", "P", "P", "P", "Ir", "P", "P", "P", "Ir", "Ir", "Ir", "Ir", "Ir", "Ir", "Ir", "Si", "Si", "Si", "Si", "Si", "Si", "Si", "Si", "C", "C", "C", "C", "C", "C", "C", "C", "Si", "Si", "Si", "Si", "Si", "Si", "Si", "Si", "C", "C", "C", "C", "C", "C", "C", "C", "Si", "Si", "Si", "Si", "Si", "Si", "Si", "Si", "C", "C", "C", "C", "C", "C", "C", "C", "Si", "Si", "Si", "Si", "Si", "Si", "Si", "Si", "C", "C", "C", "C", "C", "C", "C", "C", "Si", "Si", "Si", "Si", "Si", "Si", "Si", "Si", "C", "C", "C", "C", "C", "C", "C", "C", "Si", "Si", "Si", "Si", "Si", "Si", "Si", "Si", "C", "C", "C", "C", "C", "C", "C", "C", "Si", "Si", "Si", "Si", "Si", "Si", "Si", "Si", "C", "C", "C", "C", "C", "C", "C", "C", "Si", "Si", "Si", "Si", "Si", "Si", "Si", "Si", "C", "C", "C", "C", "C", "C", "C", "C", "Si", "Si", "Si", "Si", "Si", "Si", "Si", "Si", "C", "C", "C", "C", "C", "C", "C", "C", "Si", "Si", "Si", "Si", "Si", "Si", "Si", "Si", "Ir", "Ir", "Ir", "Ir", "Ir", "Ir", "Si", "P", "P", "P", "Ir", "Ir", "Ir", "Ir", "Ir", "Ir", "P", "P", "P", "P", "P", "P", "Ir", "Ir", "Ir", "Ir", "Ir", "Ir", "P", "P", "P", "Ir", "Ir", "Ir", "Ir", "Ir", "Ir", "P", "P", "P", "Ir", "Ir", "Ir", "Ir", "Ir", "Ir"], "cartesian_positions_angstrom": [[-2.172, 4.097, -14.923], [-1.956, 8.992, -14.916], [2.218, 1.792, -14.896], [-4.276, 7.608, -14.788], [-0.156, 0.498, -14.773], [2.317, 4.252, -14.79], [0.225, 7.867, -14.808], [-1.785, 11.395, -14.795], [0.19, 5.424, -14.76], [-3.182, 8.414, -12.987], [1.116, 1.022, -12.981], [-1.052, 4.739, -12.933], [-3.109, 5.768, -12.844], [-1.183, 2.441, -12.841], [-2.96, 10.7, -12.832], [1.331, 3.278, -12.765], [-1.107, 7.517, -12.76], [-5.304, 9.372, -12.549], [0.868, 5.832, -12.175], [-3.098, 5.417, -10.475], [-1.474, 2.605, -10.472], [1.549, 2.708, -10.442], [-1.496, 7.981, -10.439], [-3.028, 10.682, -10.43], [-4.66, 8.107, -10.424], [-6.076, 10.559, -10.424], [-0.058, 5.296, -10.198], [1.574, 6.239, -9.847], [3.128, 3.513, -9.807], [-0.01, 8.947, -9.805], [1.554, 0.907, -9.802], [-3.052, 8.885, -9.799], [-0.007, 3.525, -9.703], [-1.567, 6.225, -9.703], [-1.552, 11.536, -9.646], [3.092, 3.539, -7.899], [-0.007, 8.905, -7.898], [-4.61, 11.548, -7.898], [-3.073, 8.885, -7.897], [1.546, 6.223, -7.905], [-0.002, 3.534, -7.843], [-1.557, 6.227, -7.843], [-1.544, 11.543, -7.813], [1.549, 4.446, -7.279], [0.008, 7.115, -7.279], [-1.542, 4.44, -7.248], [-4.604, 9.777, -7.247], [-3.089, 7.116, -7.244], [0.002, 1.763, -7.244], [3.063, 1.782, -7.236], [-1.543, 9.758, -7.235], [-3.082, 12.435, -5.35], [0.001, 1.769, -5.353], [-1.539, 9.762, -5.35], [-4.607, 9.773, -5.354], [0.005, 7.109, -5.366], [-3.081, 7.11, -5.354], [1.544, 4.445, -5.366], [-1.54, 4.44, -5.351], [-1.538, 11.544, -4.722], [1.537, 0.889, -4.714], [0.001, 8.878, -4.719], [-3.077, 8.88, -4.714], [1.536, 6.217, -4.724], [-1.536, 6.22, -4.729], [3.073, 3.555, -4.719], [0.004, 3.553, -4.729], [-1.538, 11.543, -2.832], [1.538, 0.888, -2.832], [0.0, 8.879, -2.832], [-3.076, 8.879, -2.832], [1.538, 6.215, -2.832], [-1.538, 6.215, -2.832], [3.076, 3.552, -2.832], [0.0, 3.552, -2.832], [0.0, 10.655, -2.209], [-3.076, 10.655, -2.209], [-3.076, 5.327, -2.209], [-1.538, 7.991, -2.209], [-1.538, 2.664, -2.209], [0.0, 5.327, -2.209], [0.0, 0.0, -2.209], [1.538, 2.664, -2.209], [0.0, 10.655, -0.315], [-3.076, 10.655, -0.315], [-3.076, 5.327, -0.315], [-1.538, 7.991, -0.315], [-1.538, 2.664, -0.315], [0.0, 5.327, -0.315], [0.0, 0.0, -0.315], [1.538, 2.664, -0.315], [-1.538, 11.543, 0.315], [1.538, 0.888, 0.315], [0.0, 8.879, 0.315], [-3.076, 8.879, 0.315], [1.538, 6.215, 0.315], [-1.538, 6.215, 0.315], [3.076, 3.552, 0.315], [0.0, 3.552, 0.315], [-1.538, 11.543, 2.203], [1.538, 0.888, 2.203], [0.0, 8.879, 2.203], [-3.076, 8.879, 2.203], [1.538, 6.215, 2.203], [-1.538, 6.215, 2.203], [3.076, 3.552, 2.203], [0.0, 3.552, 2.203], [-3.076, 12.431, 2.826], [0.0, 1.776, 2.826], [-1.538, 9.767, 2.826], [-4.614, 9.767, 2.826], [0.0, 7.103, 2.826], [-3.076, 7.103, 2.826], [1.538, 4.44, 2.826], [-1.538, 4.44, 2.826], [-3.078, 12.426, 4.723], [-0.002, 1.77, 4.72], [-1.54, 9.769, 4.722], [-4.615, 9.766, 4.722], [0.001, 7.106, 4.72], [-3.075, 7.106, 4.722], [1.539, 4.437, 4.717], [-1.536, 4.44, 4.718], [-1.536, 11.542, 5.359], [1.534, 0.883, 5.36], [-0.001, 8.886, 5.356], [-3.077, 8.879, 5.361], [1.537, 6.213, 5.348], [-1.534, 6.217, 5.355], [3.073, 3.544, 5.356], [0.001, 3.549, 5.345], [-0.001, 3.541, 7.223], [1.535, 6.205, 7.229], [-1.53, 6.216, 7.239], [0.004, 8.896, 7.241], [-1.534, 11.545, 7.247], [3.068, 3.533, 7.243], [-3.074, 8.888, 7.25], [-4.622, 11.532, 7.25], [-1.536, 2.656, 7.835], [-3.076, 5.326, 7.843], [-1.528, 8.001, 7.867], [-3.067, 10.663, 7.87], [1.519, 2.651, 7.871], [-0.0, 5.307, 7.878], [-1.546, 13.306, 7.891], [-4.61, 8.006, 7.908], [3.073, 5.301, 9.704], [-3.063, 5.321, 9.713], [-1.518, 8.03, 9.751], [-3.061, 10.679, 9.757], [1.501, 2.62, 9.768], [0.005, 5.285, 9.779], [-1.561, 13.299, 9.803], [-4.599, 8.04, 9.825], [1.553, 6.208, 10.32], [-1.534, 6.233, 10.322], [3.02, 3.533, 10.339], [0.05, 8.898, 10.384], [-4.627, 11.507, 10.388], [-3.026, 8.928, 10.412], [-0.028, 3.491, 10.461], [-1.549, 11.55, 10.513], [-1.579, 6.36, 12.144], [1.696, 5.998, 12.168], [2.799, 3.799, 12.173], [0.248, 8.896, 12.228], [-4.485, 11.217, 12.26], [-3.042, 9.299, 12.295], [-0.244, 3.125, 12.39], [-1.731, 11.601, 12.512], [0.077, 6.986, 13.568], [-1.692, 4.646, 13.644], [1.658, 2.454, 13.676], [-2.983, 7.489, 13.677], [4.397, 3.021, 13.667], [-1.173, 9.659, 13.826], [0.597, 4.66, 14.174], [-4.749, 8.592, 15.271], [-2.864, 5.191, 15.562], [-0.762, 1.567, 15.557], [-2.429, 11.368, 15.818], [-0.474, 7.825, 16.105], [1.625, 4.176, 16.148], [-5.199, 10.712, 16.343], [-1.193, 3.69, 16.418], [-3.228, 7.279, 16.493], [-2.158, 9.323, 16.753], [2.09, 2.045, 16.792], [-0.075, 5.702, 16.886], [0.522, 9.431, 18.578], [-1.46, 12.985, 18.526], [2.579, 5.819, 18.554], [0.225, 2.065, 18.369], [-1.832, 5.601, 18.468], [-3.88, 9.203, 18.455], [0.462, 7.011, 18.662], [-1.585, 10.586, 18.543], [2.554, 3.385, 18.634], [-2.79, 9.897, 20.423], [1.329, 2.743, 20.458], [-0.75, 6.288, 20.465], [1.45, 5.2, 20.508], [-0.657, 8.817, 20.48], [-2.628, 12.29, 20.501], [-2.87, 7.391, 20.428], [-4.94, 11.009, 20.413], [-0.803, 3.829, 20.403], [-1.486, 12.956, 22.376], [2.647, 5.865, 22.359], [0.529, 9.439, 22.36], [-1.876, 5.592, 22.376], [-3.925, 9.201, 22.308], [0.164, 2.087, 22.387], [-1.616, 10.55, 22.428], [2.493, 3.406, 22.403], [0.392, 7.029, 22.376]]}, "structure_relaxed_in_r2scan": {"lattice_angstrom": [[4.614, 2.664, 0.0], [-6.152, 10.655, 0.0], [-0.974, -1.504, 39.169]], "species": ["Ir", "Ir", "Ir", "Ir", "Ir", "P", "P", "P", "Ir", "P", "P", "P", "Ir", "Ir", "Ir", "Ir", "Ir", "Ir", "Ir", "Si", "Si", "Si", "Si", "Si", "Si", "Si", "Si", "C", "C", "C", "C", "C", "C", "C", "C", "Si", "Si", "Si", "Si", "Si", "Si", "Si", "Si", "C", "C", "C", "C", "C", "C", "C", "C", "Si", "Si", "Si", "Si", "Si", "Si", "Si", "Si", "C", "C", "C", "C", "C", "C", "C", "C", "Si", "Si", "Si", "Si", "Si", "Si", "Si", "Si", "C", "C", "C", "C", "C", "C", "C", "C", "Si", "Si", "Si", "Si", "Si", "Si", "Si", "Si", "C", "C", "C", "C", "C", "C", "C", "C", "Si", "Si", "Si", "Si", "Si", "Si", "Si", "Si", "C", "C", "C", "C", "C", "C", "C", "C", "Si", "Si", "Si", "Si", "Si", "Si", "Si", "Si", "C", "C", "C", "C", "C", "C", "C", "C", "Si", "Si", "Si", "Si", "Si", "Si", "Si", "Si", "C", "C", "C", "C", "C", "C", "C", "C", "Si", "Si", "Si", "Si", "Si", "Si", "Si", "Si", "C", "C", "C", "C", "C", "C", "C", "C", "Si", "Si", "Si", "Si", "Si", "Si", "Si", "Si", "Ir", "Ir", "Ir", "Ir", "Ir", "Ir", "Si", "P", "P", "P", "Ir", "Ir", "Ir", "Ir", "Ir", "Ir", "P", "P", "P", "P", "P", "P", "Ir", "Ir", "Ir", "Ir", "Ir", "Ir", "P", "P", "P", "Ir", "Ir", "Ir", "Ir", "Ir", "Ir", "P", "P", "P", "Ir", "Ir", "Ir", "Ir", "Ir", "Ir"], "cartesian_positions_angstrom": [[-2.212, 4.101, -14.944], [-1.981, 8.962, -14.954], [2.201, 1.773, -14.92], [-4.32, 7.618, -14.759], [-0.188, 0.505, -14.764], [2.281, 4.252, -14.797], [0.186, 7.85, -14.822], [-1.803, 11.395, -14.845], [0.148, 5.412, -14.754], [-3.192, 8.448, -12.998], [1.13, 0.991, -12.997], [-1.096, 4.735, -12.932], [-3.148, 5.75, -12.842], [-1.205, 2.44, -12.851], [-2.932, 10.718, -12.839], [1.296, 3.228, -12.783], [-1.166, 7.486, -12.799], [-5.292, 9.381, -12.524], [0.833, 5.806, -12.206], [-3.102, 5.401, -10.465], [-1.488, 2.612, -10.468], [1.539, 2.709, -10.452], [-1.499, 7.966, -10.457], [-3.028, 10.681, -10.423], [-4.668, 8.113, -10.408], [-6.074, 10.544, -10.411], [-0.054, 5.295, -10.201], [1.568, 6.235, -9.845], [3.121, 3.511, -9.823], [-0.019, 8.939, -9.82], [1.552, 0.908, -9.803], [-3.051, 8.88, -9.802], [-0.011, 3.525, -9.705], [-1.567, 6.217, -9.708], [-1.56, 11.529, -9.621], [3.092, 3.53, -7.904], [-0.01, 8.903, -7.903], [-4.607, 11.545, -7.899], [-3.068, 8.88, -7.898], [1.543, 6.221, -7.894], [-0.004, 3.529, -7.844], [-1.562, 6.223, -7.847], [-1.546, 11.536, -7.8], [1.548, 4.442, -7.275], [0.002, 7.11, -7.272], [-1.543, 4.437, -7.242], [-4.602, 9.771, -7.244], [-3.092, 7.111, -7.241], [0.001, 1.758, -7.246], [3.065, 1.779, -7.225], [-1.539, 9.753, -7.222], [-3.084, 12.434, -5.345], [0.001, 1.766, -5.355], [-1.54, 9.759, -5.343], [-4.607, 9.772, -5.351], [0.003, 7.108, -5.361], [-3.084, 7.108, -5.351], [1.545, 4.438, -5.364], [-1.542, 4.436, -5.35], [-1.539, 11.544, -4.721], [1.536, 0.888, -4.711], [-0.0, 8.877, -4.716], [-3.078, 8.878, -4.711], [1.536, 6.212, -4.724], [-1.538, 6.216, -4.728], [3.076, 3.553, -4.716], [0.002, 3.549, -4.728], [-1.538, 11.543, -2.832], [1.538, 0.888, -2.832], [0.0, 8.879, -2.832], [-3.076, 8.879, -2.832], [1.538, 6.215, -2.832], [-1.538, 6.215, -2.832], [3.076, 3.552, -2.832], [0.0, 3.552, -2.832], [0.0, 10.655, -2.209], [-3.076, 10.655, -2.209], [-3.076, 5.327, -2.209], [-1.538, 7.991, -2.209], [-1.538, 2.664, -2.209], [0.0, 5.327, -2.209], [0.0, 0.0, -2.209], [1.538, 2.664, -2.209], [0.0, 10.655, -0.315], [-3.076, 10.655, -0.315], [-3.076, 5.327, -0.315], [-1.538, 7.991, -0.315], [-1.538, 2.664, -0.315], [0.0, 5.327, -0.315], [0.0, 0.0, -0.315], [1.538, 2.664, -0.315], [-1.538, 11.543, 0.315], [1.538, 0.888, 0.315], [0.0, 8.879, 0.315], [-3.076, 8.879, 0.315], [1.538, 6.215, 0.315], [-1.538, 6.215, 0.315], [3.076, 3.552, 0.315], [0.0, 3.552, 0.315], [-1.538, 11.543, 2.203], [1.538, 0.888, 2.203], [0.0, 8.879, 2.203], [-3.076, 8.879, 2.203], [1.538, 6.215, 2.203], [-1.538, 6.215, 2.203], [3.076, 3.552, 2.203], [0.0, 3.552, 2.203], [-3.076, 12.431, 2.826], [0.0, 1.776, 2.826], [-1.538, 9.767, 2.826], [-4.614, 9.767, 2.826], [0.0, 7.103, 2.826], [-3.076, 7.103, 2.826], [1.538, 4.44, 2.826], [-1.538, 4.44, 2.826], [-3.076, 12.428, 4.719], [0.001, 1.772, 4.718], [-1.536, 9.767, 4.72], [-4.612, 9.765, 4.718], [0.004, 7.106, 4.721], [-3.072, 7.104, 4.721], [1.542, 4.437, 4.717], [-1.536, 4.439, 4.72], [-1.534, 11.542, 5.35], [1.537, 0.883, 5.353], [0.004, 8.885, 5.359], [-3.074, 8.878, 5.357], [1.536, 6.213, 5.354], [-1.531, 6.216, 5.357], [3.078, 3.545, 5.353], [0.004, 3.552, 5.343], [0.007, 3.548, 7.223], [1.538, 6.209, 7.239], [-1.525, 6.212, 7.245], [0.007, 8.893, 7.247], [-1.528, 11.549, 7.236], [3.075, 3.539, 7.24], [-3.07, 8.886, 7.245], [-4.617, 11.539, 7.241], [-1.526, 2.663, 7.83], [-3.07, 5.328, 7.856], [-1.527, 7.996, 7.862], [-3.06, 10.665, 7.848], [1.526, 2.656, 7.861], [0.005, 5.309, 7.893], [-1.54, 13.31, 7.878], [-4.609, 8.008, 7.897], [3.082, 5.308, 9.698], [-3.061, 5.328, 9.733], [-1.528, 8.022, 9.746], [-3.053, 10.674, 9.73], [1.516, 2.626, 9.758], [0.011, 5.29, 9.808], [-1.55, 13.3, 9.792], [-4.606, 8.044, 9.816], [1.568, 6.21, 10.339], [-1.531, 6.238, 10.356], [3.036, 3.541, 10.324], [0.031, 8.901, 10.367], [-4.61, 11.51, 10.356], [-3.033, 8.928, 10.398], [-0.011, 3.482, 10.467], [-1.555, 11.553, 10.503], [-1.584, 6.385, 12.196], [1.758, 6.033, 12.188], [2.837, 3.819, 12.152], [0.155, 8.895, 12.202], [-4.416, 11.242, 12.213], [-3.054, 9.273, 12.275], [-0.218, 3.081, 12.404], [-1.802, 11.617, 12.523], [0.138, 7.021, 13.589], [-1.633, 4.672, 13.675], [1.766, 2.466, 13.653], [-3.113, 7.457, 13.65], [4.491, 3.116, 13.622], [-1.261, 9.588, 13.832], [0.664, 4.644, 14.117], [-4.782, 8.586, 15.23], [-2.854, 5.176, 15.571], [-0.739, 1.571, 15.54], [-2.444, 11.359, 15.812], [-0.491, 7.854, 16.073], [1.662, 4.205, 16.108], [-5.214, 10.7, 16.315], [-1.156, 3.685, 16.405], [-3.242, 7.268, 16.465], [-2.216, 9.32, 16.738], [2.085, 2.054, 16.786], [-0.071, 5.727, 16.874], [0.496, 9.428, 18.564], [-1.509, 12.994, 18.483], [2.518, 5.822, 18.512], [0.182, 2.053, 18.324], [-1.878, 5.589, 18.447], [-3.893, 9.21, 18.458], [0.392, 7.049, 18.662], [-1.6, 10.623, 18.49], [2.486, 3.426, 18.625], [-2.82, 9.94, 20.406], [1.284, 2.743, 20.463], [-0.784, 6.261, 20.475], [1.413, 5.25, 20.537], [-0.736, 8.868, 20.484], [-2.652, 12.297, 20.492], [-2.89, 7.327, 20.427], [-4.989, 11.027, 20.384], [-0.809, 3.801, 20.35], [-1.514, 12.982, 22.381], [2.625, 5.848, 22.37], [0.484, 9.446, 22.365], [-1.9, 5.524, 22.373], [-3.922, 9.214, 22.282], [0.109, 2.092, 22.405], [-1.628, 10.596, 22.458], [2.444, 3.383, 22.408], [0.297, 7.079, 22.393]]}}], "notes_on_the_results": {"notes": ["the search could add or remove atoms at the chemical potentials given, as if from a reservoir, and the interface energy includes what that gained; had the two crystals been their only source, with pure elements left over, the same cells would give 1.73 J/m², or less if those elements reacted in turn"]}, "run_times": ["structure search with the learned potential PET-MAD, 3 runs (168 to 224 atoms): 772 to 1,525 s each on 16 vCPUs (AMD EPYC, Intel Xeon).", "r²SCAN relaxation in our DFT code, 3 runs (168 to 224 atoms): 461 to 967 s each on 16 vCPUs (AMD EPYC, Intel Xeon).", "r²SCAN single point in our DFT code (224 atoms): 902 s on 16 vCPUs (AMD EPYC).", "r²SCAN single point in our DFT code, 2 runs (168 to 217 atoms): 165 to 498 s each on 16 vCPUs (AMD EPYC, Intel Xeon)."]}